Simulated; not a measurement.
{"material": "amorphous SiO₂/largely crystalline HfO₂ with an oxide layer of 50% Nb and 50% Tm, at 10.9×10¹⁴ cations/cm²", "family": "thinner and thicker dipole layers between amorphous silica and largely crystalline hafnia", "design": {"dopant": "Nb", "codopant": "Tm", "share": 50, "cations": 12}, "added_cations_1e14_per_cm2": {"Nb": 5.44, "Tm": 5.44}, "method": "Learned potentials made this structure. NEP89 quenched the two films, and PET-MAD relaxed them, and then, with every mass set to 25 u, melted the middle of the stack at 5000 K, held it at 3200 K for 4.5 ps, cooled it to 1400 K in 9 ps and then to 100 K, and relaxed it. r²SCAN in our DFT code at 500 eV (PAW, Γ point, dipole correction) then relaxed it for up to 12 steps, towards 0.12 eV/Å. Atoms tagged 0 stayed where the potentials put them, and those tagged 2 moved as one body. The undoped stacks' and crystalline oxides' values were calculated beforehand in our DFT code, with the same PAW files. A threshold shift is the vacuum step of a blank, which is the same stack with a layer of HfO₂, less this stack's. The learned potential is poor for open 4f shells, so it melted Lu in place of Tm, and only the DFT relaxation tells the two apart. There Tm is trivalent, with its 4f electrons held in the core, so their levels are left out of the gap. The blank's layer has as many cations as this one. What HSE06 adds to the blank is taken from a blank with eight. No cell was tested for whether bonds still join the silica to the hafnia.", "check_against_measurements": "At this dose the method failed its check. With La, Al and Y, mean shifts from the blank were 0.37 V off, where predicting no shift gives 0.29, though the three came out in the measured order. From the stack with no layer, which wasn't the check's zero, they were 0.20 V off. The measured values were interpolated or scaled from other doses, and the other elements and quantities are unchecked at this one. No measured shift was compared for Nb. No measured shift was compared for Tm.", "limits": "There is no silicon channel, gate metal or fixed charge, and the layer was put at the interface by hand. The potentials have no explicit long-range electrostatics. PET-MAD's energies favour large dipoles more than r²SCAN's do, so it probably exaggerates differences between layers. The slab's free faces can set its gap. The melt's height is fixed by an assumed volume for each oxide, which the added thickness mostly repeats.", "note": "This is one small glass. Its step scatters from glass to glass by 0.6 to 1.2 V, depending on the layer, so only the mean of many is a prediction. A state's shares are as our DFT code divides it among the atoms, and another division would give other shares.", "caution": "Some of these results are doubtful; see the notes after them.", "zero_of_the_shifts": "The blank only adds HfO₂ to HfO₂, which should shift nothing, yet its vacuum step lies 0.41 ± 0.05 V from that of the stack with no layer, for an unknown cause. So the zero of these shifts is unsure by about that much, and those from the blank were mostly more negative than the measured ones. This layer's mean shift is negative from the blank and positive from the stack with no layer, so the calculation doesn't show which way it moves a threshold.", "threshold_shift_of_all_cells_V": {"mean": -0.107, "standard_error": 0.078, "cells": 128, "mean_from_the_stack_with_no_layer": 0.303}, "r2SCAN": {"vacuum_step_hafnia_less_silica_eV": -1.153, "slab_gap_eV": 3.646, "highest_filled_state_shares": {"O": 0.95, "Si": 0.0, "Hf": 0.04, "Tm": 0.0, "Nb": 0.0}, "lowest_empty_state_shares": {"O": 0.33, "Si": 0.01, "Hf": 0.03, "Tm": 0.01, "Nb": 0.63}, "threshold_shift_V": -0.084, "largest_force_left_eV_per_angstrom": 0.497, "dopants": {"Nb": {"effective_coordination_number": 4.85, "oxygen_bond_angstrom": 1.925, "share_of_its_oxygens_on_Si": 0.15, "share_of_its_oxygens_on_Hf": 0.54}, "Tm": {"effective_coordination_number": 5.67, "oxygen_bond_angstrom": 2.235, "share_of_its_oxygens_on_Si": 0.26, "share_of_its_oxygens_on_Hf": 0.58}}, "Si_O_Si_bridges": 44, "oxygens_on_one_Si": 8, "O_O_bonds": 0}, "structure_from_the_learned_potentials": {"cell_angstrom": [10.5, 10.5, 31.0], "elements": "O Si O O Si Si O O O O O Si O Si O Si O O Si O O O O Si Si O Si O Si O Si O O O Si Si O O Si O O O Si O Si O Si Si Si O O O Si Si O O O Si O O O O O O O Si O O O O O O O O O Hf Hf O O O O O O O O Hf O O O O O O O Hf O O O O O O Hf Hf O O O O Hf O Hf Hf O O O Hf Hf O O O O Hf O O O Hf O Hf O O O Hf Hf Hf O Hf O Hf O Hf Hf Hf Hf O O Hf Tm O O O Nb O O O O O Tm O Nb Nb O Nb Nb O O Tm O O O O O Tm O O O O O Nb Tm O Tm O", "tags": "100000110010011000101101101111001010101110010001001100001110001000001010212211122222122112221212211112211111122111121221112122222222221111221111111111111111111111111111111111111111", "positions_angstrom": [[8.219, 9.533, 9.649], [5.124, 1.172, 6.262], [5.323, 3.706, 8.6], [8.865, 1.651, 5.965], [7.66, 2.62, 6.484], [10.136, 1.412, 6.935], [9.686, 10.482, 14.037], [3.492, 0.521, 10.407], [8.237, 4.099, 6.232], [4.528, 6.225, 8.606], [10.47, 8.744, 12.098], [8.641, 9.618, 8.092], [7.549, 8.554, 5.24], [3.042, 0.977, 11.884], [2.848, 2.553, 11.868], [0.167, 6.698, 8.626], [8.772, 8.165, 7.39], [3.753, 8.69, 9.067], [2.81, 9.918, 9.44], [9.89, 0.076, 7.814], [8.934, 3.094, 10.358], [4.071, 0.307, 12.919], [0.75, 8.021, 7.83], [9.595, 7.43, 11.63], [1.57, 9.026, 12.002], [2.434, 0.303, 8.126], [7.139, 8.798, 10.643], [8.052, 7.893, 11.589], [2.284, 3.885, 11.094], [3.349, 4.354, 10.001], [5.025, 7.752, 8.651], [9.002, 6.321, 5.422], [6.38, 1.965, 10.339], [10.246, 2.674, 7.964], [6.668, 2.455, 13.739], [6.013, 2.256, 8.797], [5.896, 2.189, 18.25], [3.163, 4.462, 7.203], [10.342, 2.462, 9.622], [1.698, 4.882, 12.162], [6.09, 9.59, 11.598], [3.552, 1.296, 5.882], [1.809, 5.321, 6.9], [2.493, 8.293, 13.041], [9.44, 5.14, 6.45], [1.423, 5.681, 8.454], [2.34, 0.419, 6.516], [7.778, 2.204, 11.148], [8.935, 7.883, 5.782], [7.305, 10.165, 7.368], [1.79, 9.086, 10.396], [7.52, 3.108, 12.491], [4.047, 4.688, 8.595], [1.264, 8.144, 6.281], [5.156, 1.198, 7.9], [0.493, 4.634, 6.18], [6.213, 7.865, 9.711], [5.549, 10.135, 13.026], [0.183, 1.092, 10.309], [9.471, 5.82, 7.928], [0.996, 1.225, 6.11], [10.416, 8.448, 5.377], [9.642, 6.218, 12.634], [2.024, 6.709, 6.034], [6.22, 2.295, 5.772], [6.49, 9.203, 6.319], [7.465, 2.416, 8.088], [5.609, 8.139, 7.175], [10.186, 6.994, 10.134], [2.268, 9.375, 5.994], [0.871, 3.592, 10.223], [5.518, 10.246, 5.585], [4.414, 5.147, 25.71], [0.312, 3.533, 20.027], [6.898, 10.396, 23.942], [8.373, 3.396, 25.329], [6.825, 5.127, 20.555], [7.67, 0.269, 21.07], [5.072, 6.838, 16.275], [1.648, 3.393, 23.943], [4.416, 8.645, 25.706], [6.895, 3.397, 23.946], [9.621, 3.404, 23.742], [4.416, 1.646, 25.707], [0.252, 6.884, 19.909], [5.783, 5.147, 24.236], [4.374, 10.398, 23.749], [8.15, 1.197, 18.667], [7.933, 7.292, 16.887], [1.648, 6.893, 23.945], [1.974, 1.641, 25.757], [9.668, 1.648, 25.695], [7.897, 3.282, 20.532], [0.535, 5.143, 24.228], [8.364, 9.087, 19.002], [7.228, 8.647, 25.758], [1.973, 5.14, 25.758], [3.098, 7.189, 19.672], [2.99, 8.692, 21.819], [7.394, 2.324, 15.164], [9.448, 10.218, 21.71], [0.538, 8.642, 24.226], [4.37, 6.898, 23.751], [5.544, 5.148, 22.131], [5.589, 6.896, 20.225], [7.032, 5.216, 15.25], [4.19, 10.258, 18.019], [8.256, 8.474, 21.772], [9.353, 7.373, 18.358], [0.538, 1.642, 24.225], [7.229, 1.645, 25.756], [2.872, 10.304, 19.678], [4.552, 3.842, 16.419], [6.816, 8.784, 20.318], [4.002, 3.344, 21.668], [1.974, 8.644, 25.757], [0.284, 8.592, 22.065], [6.897, 6.896, 23.947], [1.651, 10.393, 23.94], [4.658, 6.755, 18.283], [5.641, 8.604, 18.289], [3.434, 8.985, 16.758], [9.667, 5.148, 25.702], [9.631, 3.571, 21.611], [9.668, 8.644, 25.698], [8.374, 6.894, 25.33], [4.368, 3.401, 23.752], [9.621, 6.897, 23.741], [7.226, 5.146, 25.76], [3.119, 3.392, 25.336], [8.375, 10.394, 25.327], [5.786, 1.645, 24.235], [9.624, 10.396, 23.741], [3.121, 10.392, 25.333], [8.298, 5.226, 21.952], [6.67, 1.742, 20.149], [2.896, 1.586, 21.747], [4.11, 6.98, 21.643], [3.12, 6.892, 25.336], [5.786, 8.646, 24.235], [4.076, 10.426, 21.584], [5.496, 1.721, 21.998], [0.331, 5.203, 22.087], [9.493, 6.844, 21.621], [3.644, 7.986, 14.778], [3.047, 5.205, 21.588], [0.043, 10.328, 20.023], [0.165, 8.811, 17.788], [7.764, 5.175, 17.022], [5.403, 10.468, 19.941], [5.502, 8.998, 14.216], [3.392, 1.688, 17.781], [6.422, 0.906, 13.427], [0.433, 1.254, 17.947], [10.188, 4.352, 12.08], [8.367, 0.804, 11.635], [9.695, 10.46, 18.053], [10.082, 0.758, 12.548], [5.772, 0.278, 16.674], [4.216, 3.268, 18.283], [5.123, 4.917, 15.022], [2.902, 3.214, 19.805], [1.644, 0.194, 12.383], [6.562, 8.748, 16.255], [6.321, 5.338, 18.336], [5.314, 3.57, 20.101], [10.303, 2.497, 13.051], [7.949, 3.38, 17.262], [3.402, 5.095, 18.267], [1.562, 8.659, 20.19], [10.417, 1.642, 21.995], [8.378, 10.446, 16.534], [9.522, 5.48, 17.615], [5.377, 3.434, 13.828], [5.525, 8.734, 22.038], [7.26, 1.514, 16.892], [1.758, 5.163, 19.885], [3.919, 5.941, 14.165], [1.387, 1.64, 19.944], [8.116, 6.703, 19.928]]}, "structure_after_r2SCAN": {"cell_angstrom": [10.5, 10.5, 31.0], "elements": "O Si O O Si Si O O O O O Si O Si O Si O O Si O O O O Si Si O Si O Si O Si O O O Si Si O O Si O O O Si O Si O Si Si Si O O O Si Si O O O Si O O O O O O O Si O O O O O O O O O Hf Hf O O O O O O O O Hf O O O O O O O Hf O O O O O O Hf Hf O O O O Hf O Hf Hf O O O Hf Hf O O O O Hf O O O Hf O Hf O O O Hf Hf Hf O Hf O Hf O Hf Hf Hf Hf O O Hf Tm O O O Nb O O O O O Tm O Nb Nb O Nb Nb O O Tm O O O O O Tm O O O O O Nb Tm O Tm O", "tags": "100000110010011000101101101111001010101110010001001100001110001000001010212211122222122112221212211112211111122111121221112122222222221111221111111111111111111111111111111111111111", "positions_angstrom": [[8.261, 9.591, 9.654], [5.124, 1.172, 6.262], [5.323, 3.706, 8.6], [8.865, 1.651, 5.965], [7.66, 2.62, 6.484], [10.136, 1.412, 6.935], [9.194, 10.429, 13.921], [3.462, 0.565, 10.415], [8.237, 4.099, 6.232], [4.528, 6.225, 8.606], [10.457, 8.814, 12.107], [8.641, 9.618, 8.092], [7.549, 8.554, 5.24], [3.015, 1.008, 11.902], [2.926, 2.59, 11.922], [0.167, 6.698, 8.626], [8.772, 8.165, 7.39], [3.753, 8.69, 9.067], [2.815, 9.92, 9.455], [9.89, 0.076, 7.814], [9.005, 3.192, 10.199], [4.108, 0.292, 12.9], [0.75, 8.021, 7.83], [9.567, 7.504, 11.619], [1.566, 9.1, 12.087], [2.434, 0.303, 8.126], [7.138, 8.929, 10.639], [8.024, 8.01, 11.612], [2.314, 3.887, 11.116], [3.355, 4.373, 10.009], [5.025, 7.752, 8.651], [9.002, 6.321, 5.422], [6.381, 2.076, 10.331], [10.246, 2.674, 7.964], [6.68, 3.292, 13.402], [6.013, 2.256, 8.797], [6.638, 3.423, 17.87], [3.163, 4.462, 7.203], [10.377, 2.439, 9.608], [1.685, 4.872, 12.168], [6.214, 9.992, 11.464], [3.552, 1.296, 5.882], [1.809, 5.321, 6.9], [2.456, 8.512, 13.224], [9.44, 5.14, 6.45], [1.423, 5.681, 8.454], [2.34, 0.419, 6.516], [7.8, 2.457, 11.023], [8.935, 7.883, 5.782], [7.305, 10.165, 7.368], [1.838, 9.108, 10.482], [7.666, 3.641, 12.136], [4.047, 4.688, 8.595], [1.264, 8.144, 6.281], [5.156, 1.198, 7.9], [0.493, 4.634, 6.18], [6.172, 7.985, 9.755], [5.777, 10.799, 12.802], [0.06, 1.06, 10.352], [9.471, 5.82, 7.928], [0.996, 1.225, 6.11], [10.416, 8.448, 5.377], [9.661, 6.281, 12.601], [2.024, 6.709, 6.034], [6.22, 2.295, 5.772], [6.49, 9.203, 6.319], [7.465, 2.416, 8.088], [5.609, 8.139, 7.175], [10.154, 7.052, 10.118], [2.268, 9.375, 5.994], [0.948, 3.498, 10.242], [5.518, 10.246, 5.585], [5.066, 6.348, 25.351], [0.98, 4.717, 19.685], [7.55, 11.596, 23.583], [9.025, 4.597, 24.97], [7.513, 6.288, 20.212], [8.31, 1.414, 20.7], [5.6, 7.868, 15.93], [2.3, 4.593, 23.584], [5.068, 9.845, 25.348], [7.548, 4.598, 23.588], [10.273, 4.605, 23.383], [5.068, 2.846, 25.348], [0.933, 8.046, 19.54], [6.436, 6.348, 23.878], [5.026, 11.599, 23.391], [8.831, 2.352, 18.339], [8.608, 8.328, 16.508], [2.301, 8.093, 23.587], [2.626, 2.841, 25.398], [10.32, 2.849, 25.336], [8.572, 4.438, 20.197], [1.187, 6.344, 23.87], [8.997, 10.2, 18.573], [7.88, 9.848, 25.399], [2.625, 6.341, 25.4], [3.796, 8.384, 19.332], [3.652, 9.875, 21.473], [7.58, 3.094, 14.695], [10.08, 11.38, 21.365], [1.19, 9.843, 23.867], [5.022, 8.099, 23.392], [6.218, 6.331, 21.777], [6.294, 8.044, 19.868], [7.637, 6.337, 14.846], [4.852, 11.358, 17.679], [8.915, 9.631, 21.352], [10.014, 8.482, 17.996], [1.191, 2.843, 23.866], [7.881, 2.846, 25.398], [3.529, 11.504, 19.352], [5.169, 5.04, 16.086], [7.453, 9.98, 19.912], [4.675, 4.519, 21.304], [2.626, 9.845, 25.398], [0.936, 9.779, 21.705], [7.55, 8.096, 23.588], [2.303, 11.594, 23.581], [5.334, 7.893, 17.933], [6.339, 9.716, 17.909], [4.005, 10.046, 16.532], [10.319, 6.349, 25.344], [10.299, 4.753, 21.258], [10.321, 9.845, 25.339], [9.026, 8.095, 24.971], [5.021, 4.602, 23.393], [10.273, 8.098, 23.382], [7.879, 6.346, 25.401], [3.771, 4.592, 24.977], [9.027, 11.595, 24.968], [6.438, 2.846, 23.876], [10.276, 11.597, 23.382], [3.773, 11.593, 24.974], [8.962, 6.402, 21.622], [7.346, 2.917, 19.783], [3.561, 2.769, 21.428], [4.79, 8.167, 21.274], [3.772, 8.093, 24.977], [6.439, 9.847, 23.876], [4.728, 11.608, 21.23], [6.166, 2.903, 21.633], [1.004, 6.39, 21.731], [10.165, 8.012, 21.254], [4.107, 8.986, 14.574], [3.737, 6.384, 21.222], [0.67, 11.496, 19.686], [0.834, 9.952, 17.477], [8.453, 6.266, 16.616], [6.061, 11.644, 19.553], [6.097, 9.927, 14.098], [4.145, 2.815, 17.397], [6.005, 1.88, 12.97], [1.137, 2.391, 17.612], [10.15, 4.364, 12.08], [8.263, 1.087, 11.691], [10.382, 11.619, 17.728], [9.953, 0.739, 12.55], [6.452, 1.354, 16.423], [4.898, 4.422, 17.902], [5.766, 6.092, 14.633], [3.579, 4.355, 19.44], [1.601, 0.294, 12.415], [7.409, 9.934, 15.834], [7.058, 6.425, 17.946], [5.995, 4.741, 19.74], [10.278, 2.449, 13.066], [8.72, 4.427, 16.58], [4.082, 6.258, 17.974], [2.22, 9.834, 19.821], [11.078, 2.825, 21.633], [9.124, 11.655, 16.19], [10.176, 6.561, 17.271], [5.67, 4.511, 13.488], [6.188, 9.926, 21.658], [7.918, 2.641, 16.55], [2.44, 6.327, 19.532], [4.768, 7.169, 13.614], [2.042, 2.812, 19.647], [8.834, 7.8, 19.554]]}, "notes_on_the_results": {"known_limit": "Where our DFT code holds a lanthanide's 4f shell in the core, it uses pslibrary's PAW files with an added f projector. That projector was set by agreement with VASP, so a repeat in VASP isn't wholly independent. "}, "run_times": ["melt and quench of 2 cells with the learned potential PET-MAD, 64 runs (180 atoms): 2,581 to 5,042 s each on 4 vCPUs (AMD EPYC, Intel Xeon).", "r²SCAN relaxation in our DFT code, 128 runs (180 atoms): 157 to 736 s each on 16 vCPUs (AMD EPYC, Intel Xeon).", "HSE06 single point in our DFT code, 4 runs (180 atoms): 952 to 1,019 s each on 16 vCPUs (AMD EPYC)."]}